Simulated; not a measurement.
{"formula": "Cu2HgSnSe2S2", "space_group": "C2", "property": "phonon spectrum", "method": {"name": "harmonic phonons by finite displacements in r²SCAN", "program": "The DFT code for the forces and phonopy 4.13 for the dynamical matrices, with our own scripts for the force constants, their interpolation and the sums", "known_error": "In our tests on crystals that r²SCAN makes metals without moments, the entropy at 298 K was typically 2% from the measured one and at worst 13% too low (13 crystals), the highest optical frequency at Γ, without any longitudinal shift, typically 4% and at worst 14% (14), and the zone's boundary wasn't tested. Those tests had phonopy's usual interpolation, and not this one, which hasn't been tested against measurement. It's least sure for the softest sound waves, which it can make too stiff or too soft, and so for the displacements, above all in layers, chains or molecules."}, "notes": ["The force constants are from frozen waves at 6 distinct wavevectors, on a superlattice that is at least 11 Å across.", "The electrons are smeared by 0.15 eV, which weakens any anomaly that comes from the Fermi surface.", "The sums over the modes are given whether or not the crystal survives to each temperature, and leave out anharmonicity, thermal expansion and the electrons' part.", "The k-points can move a metal's low modes far: in our tests a denser mesh raised one by half in one metal, and made a large imaginary one real in another.", "An instability that the Fermi surface causes between the calculated wavevectors could be missed, as could a weak one to a uniform strain.", "The Debye temperature is that of a Debye spectrum with the same mean frequency, and can lie far from the usual one, which rests on the sound waves.", "Wavevectors q are in the reciprocal axes of the conventional cell.", "The values leave out spin–orbit coupling.", "The remaining notes are on the crystal's structure and ground state.", "r²SCAN puts Cu's and Ag's filled d levels too high, so such a compound's gap is typically 0.6 to 1.1 eV too narrow, and can close."], "caution": "Some of these results are doubtful; see the notes after them.", "values": {"has_imaginary_modes": false, "highest_frequency_cm-1": 328, "optical_frequencies_at_gamma_cm-1": [40, 40, 50, 68, 81, 83, 120, 127, 139, 158, 164, 168, 171, 201, 220, 246, 250, 262, 271, 306, 322], "frequencies_at_zone_boundary_cm-1": {"q = (1, 0, 0)": [29, 30, 40, 52, 52, 64, 72, 73, 99, 109, 134, 136, 160, 160, 166, 172, 199, 227, 248, 252, 265, 270, 306, 328], "q = (1/2, 1/2, 1/2)": [31, 34, 37, 46, 51, 57, 69, 74, 110, 116, 128, 139, 155, 161, 166, 171, 201, 224, 246, 250, 267, 273, 305, 325], "q = (1, 0, 1/2)": [36, 39, 44, 56, 62, 71, 74, 78, 108, 112, 118, 134, 160, 162, 165, 173, 196, 227, 247, 251, 271, 272, 312, 325], "q = (1/2, 1/2, 0)": [36, 40, 43, 55, 65, 69, 74, 81, 105, 110, 122, 133, 159, 161, 170, 171, 199, 224, 245, 255, 267, 273, 312, 324], "q = (0, 0, 1/2)": [37, 40, 41, 53, 67, 69, 77, 82, 100, 109, 120, 138, 157, 158, 173, 175, 198, 221, 248, 258, 268, 272, 310, 323]}, "dispersion_cm-1": {"(ζ, 0, 0)": {"ζ = 0": [0, 0, 0, 40, 41, 51, 68, 81, 83, 120, 127, 139, 158, 164, 168, 171, 201, 220, 246, 250, 262, 271, 306, 322], "ζ = 1/4*": [14, 15, 27, 41, 42, 51, 67, 80, 82, 121, 128, 139, 158, 164, 167, 171, 200, 222, 246, 250, 262, 271, 306, 323], "ζ = 1/2*": [24, 25, 41, 45, 46, 62, 65, 78, 79, 121, 131, 138, 158, 163, 166, 171, 199, 226, 246, 251, 263, 272, 306, 325], "ζ = 3/4*": [28, 29, 41, 50, 50, 64, 73, 75, 86, 117, 133, 136, 159, 162, 166, 172, 199, 227, 247, 252, 264, 271, 306, 327], "ζ = 1": [29, 30, 40, 52, 52, 64, 72, 73, 99, 109, 134, 136, 160, 160, 166, 172, 199, 227, 248, 252, 265, 270, 306, 328]}, "(0, ζ, 0)": {"ζ = 0": [0, 0, 0, 40, 41, 51, 68, 81, 83, 120, 127, 139, 158, 164, 168, 171, 201, 220, 246, 250, 262, 271, 306, 322], "ζ = 1/4*": [27, 30, 40, 46, 56, 57, 69, 81, 83, 118, 126, 137, 161, 162, 168, 170, 200, 221, 247, 253, 264, 272, 308, 322], "ζ = 1/2*": [36, 41, 42, 56, 66, 67, 77, 77, 101, 114, 122, 134, 159, 162, 168, 171, 199, 223, 248, 253, 267, 273, 312, 324], "ζ = 3/4*": [35, 37, 41, 56, 59, 65, 73, 74, 104, 111, 129, 133, 160, 161, 167, 172, 199, 226, 248, 251, 266, 272, 310, 326], "ζ = 1": [29, 30, 40, 52, 52, 64, 72, 73, 99, 109, 134, 136, 160, 160, 166, 172, 199, 227, 248, 252, 265, 270, 306, 328]}, "(0, 0, ζ)": {"ζ = 0": [0, 0, 0, 40, 41, 51, 68, 81, 83, 120, 127, 139, 158, 164, 168, 171, 201, 220, 246, 250, 262, 271, 306, 322], "ζ = 1/8*": [15, 18, 29, 43, 43, 52, 67, 81, 83, 120, 127, 139, 158, 164, 167, 172, 199, 225, 246, 250, 263, 271, 307, 322], "ζ = 1/4*": [27, 31, 40, 47, 55, 63, 68, 80, 84, 120, 125, 139, 157, 162, 169, 174, 197, 226, 247, 252, 264, 272, 308, 322], "ζ = 3/8*": [34, 38, 42, 52, 63, 68, 77, 83, 87, 116, 122, 138, 157, 159, 172, 175, 197, 223, 248, 257, 266, 272, 310, 323], "ζ = 1/2": [37, 40, 41, 53, 67, 69, 77, 82, 100, 109, 120, 138, 157, 158, 173, 175, 198, 221, 248, 258, 268, 272, 310, 323]}}, "density_of_states": {"bin_width_cm-1": 20, "percent_of_modes": [0, 9, 11, 13, 3, 6, 8, 5, 12, 3, 1, 4, 8, 8, 0, 4, 4]}, "mean_frequency_cm-1": 152, "mean_frequency_by_element_cm-1": {"Cu": 111, "Hg": 58, "Sn": 137, "Se": 150, "S": 252}, "debye_temperature_of_the_mean_frequency_K": 292, "widest_gap_cm-1": 32, "branch_groups": [{"branches": 12, "range_cm-1": [0, 141], "kinetic_energy_percent": {"Cu": 40, "Hg": 23, "Sn": 17, "Se": 14}}, {"branches": 4, "range_cm-1": [155, 176], "kinetic_energy_percent": {"Se": 74, "Cu": 19}}, {"branches": 1, "range_cm-1": [196, 201], "kinetic_energy_percent": {"Se": 70, "Sn": 20}}, {"branches": 1, "range_cm-1": [220, 227], "kinetic_energy_percent": {"Se": 50, "Sn": 40}}, {"branches": 4, "range_cm-1": [245, 273], "kinetic_energy_percent": {"S": 85}}, {"branches": 1, "range_cm-1": [305, 312], "kinetic_energy_percent": {"S": 88, "Sn": 11}}, {"branches": 1, "range_cm-1": [322, 328], "kinetic_energy_percent": {"S": 82, "Sn": 17}}], "zero_point_energy_meV_per_atom": 28.3, "vibrational_free_energy_meV_per_atom": {"50 K": 27, "100 K": 21, "200 K": -3, "298 K": -38, "600 K": -189, "1000 K": -448}, "vibrational_entropy_J_per_K_mol_atoms": {"50 K": 6.9, "100 K": 16.0, "200 K": 29.7, "298 K": 38.8, "600 K": 55.7, "1000 K": 68.3}, "isochoric_heat_capacity_J_per_K_mol_atoms": {"50 K": 9.7, "100 K": 16.7, "200 K": 22.0, "298 K": 23.5, "600 K": 24.6, "1000 K": 24.8}, "isochoric_specific_heat_at_298_K_J_per_g_K": 0.282, "mean_on_site_force_constant_N_per_m": {"Cu": 57, "Hg": 63, "Sn": 181, "Se": 119, "S": 130}, "rms_displacement_along_one_axis_at_298_K_Å": {"Cu": 0.139, "Hg": 0.15, "Sn": 0.101, "Se": 0.108, "S": 0.108}, "rms_displacement_along_one_axis_at_0_K_Å": {"Cu": 0.055, "Hg": 0.044, "Sn": 0.039, "Se": 0.044, "S": 0.052}, "rms_displacement_by_axis_at_298_K_Å": {"Cu": {"a": 0.141, "b": 0.137, "c": 0.137}, "Hg": {"a": 0.145, "b": 0.152, "c": 0.152}, "Sn": {"a": 0.098, "b": 0.103, "c": 0.103}, "Se": {"a": 0.111, "b": 0.109, "c": 0.108}, "S": {"a": 0.103, "b": 0.108, "c": 0.109}}}, "structure": {"cell": {"a": 12.547, "b": 5.716, "c": 5.73, "beta": 116.69}, "sites": [["Cu", "4c", 0.2502, 0, 0.2793], ["Hg", "2a", 0, 0.4961, 0], ["Sn", "2b", 0, 0.0124, 0.5], ["Se", "4c", 0.1445, 0.7621, 0.8853], ["S", "4c", 0.1389, 0.2444, 0.3974]], "relaxed_in": "r²SCAN", "starting_structure": "a calculated one from the Open Quantum Materials Database"}, "ground_state": {"method": "r²SCAN", "program": "dft", "energy_above_hull_meV_per_atom": 20, "magnetic_order": "none"}, "notes_on_the_results": {"notes": ["For the interpolation, each force constant is shared among its pair's periodic images, with weights that fall as the seventh power of their distance, and the shares are then adjusted to meet Born and Huang's conditions of rotational invariance and zero stress. That leaves the modes at the superlattice's own wavevectors as they were calculated.", "The zone's boundary is listed only where a wave doubles the cell. The softest mode there has 73% of its kinetic energy on Hg and 10% on Se. Hg moves furthest.", "It's calculated as a metal, without LO–TO splitting, so if the real crystal has a gap, the top of each band of modes may be too low.", "The dispersion's lines are in the reciprocal axes of the conventional cell, and run from Γ up to the wave that doubles the primitive cell. A point with * is interpolated, which is least sure for the lowest branches, and can make a real mode imaginary, or an imaginary one real."]}, "run_times": {"this_property": ["r²SCAN single point, 114 runs: from 26 s (8 atoms, 576 k-points) to 1.9 min (16 atoms, 288 k-points) on 16 vCPUs, summing to 1.8 h.", "phonopy, phonon spectrum and thermal properties from given force constants (8 atoms): 2 s on 4 vCPUs (AMD EPYC).", "phonopy, phonon spectrum and thermal properties from given force constants (8 atoms): 2 s on 1 vCPU (Intel Xeon).", "phonopy, phonon density of states from given force constants (8 atoms): 1 s on 1 vCPU (Intel Xeon).", "phonopy, phonon dispersion from given force constants (8 atoms): 1 s on 1 vCPU (Intel Xeon).", "Together these used 30 vCPU-hours."]}}